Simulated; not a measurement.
{"formula": "Ba(XeF2)5(AsF6)2", "space_group": "Fmmm", "property": "relaxed structure and formation energy", "method": {"name": "r²SCAN", "program": "our DFT code", "known_error": "On oxides and halides in our tests, it missed measured formation enthalpies by 0.07 eV per atom and volumes by 1% on average. Its competing phases and elements may have used any of our builds. Put on one zero, their energies agreed within 0.13 meV per atom in nine of ten, but about one magnetic run in fifty ended in another state."}, "notes": ["A learned potential took the relaxation's first steps, and DFT finished it. No distortion of lower symmetry was looked for, except any that an order of spins or orbitals brings, so the crystal may be unstable against one.", "The values with spin–orbit coupling rest on a further run, with no atom moved. All the others leave it out. In our tests on six compounds, our DFT code and VASP differed by 0.01 eV per atom on average in the coupling's effect on the formation energy.", "The hull is built from a list of measured and predicted phases of these elements, in the same method. Most of those were relaxed by a learned potential and then loosely by DFT, which in a few left the potential's cell as it was.", "Our list of phases has no other structure of this formula, so none was compared.", "The gap of a halide in r²SCAN is typically 25 to 35% too narrow, by our tests."], "values": {"formation_energy_eV_per_atom": -1.69, "energy_above_hull_meV_per_atom": 0, "cohesive_energy_eV_per_atom": 2.59, "band_gap_eV": 3.34, "gap_is_direct": false, "least_direct_gap_eV": 3.51, "density_g_per_cm3": 4.09, "volume_Å3_per_atom": 18.44, "magnetic_order": "none", "formation_energy_with_spin_orbit_eV_per_atom": -1.7, "band_gap_with_spin_orbit_eV": 3.25, "least_direct_gap_with_spin_orbit_eV": 3.4, "dimensions_of_bonding": 3, "is_polar": false, "nearest_neighbours_Å": {"As–F": 1.73, "Xe–F": 2.01, "Ba–F": 2.73}, "neighbours": {"Ba": "12 F (4 at 2.73, 4 at 2.82 and 4 at 2.94 Å) [BaF₁₂ icosahedron]", "As": "6 F (4 at 1.73 and 2 at 1.75 Å) [AsF₆ octahedron]", "Xe1, Xe2 and Xe3": "2 F at 2.01 to 2.02 Å (180° apart)", "F1": "1 Xe at 2.01 Å", "F2 and F4": "1 Xe at 2.01 to 2.02 Å and 1 Ba at 2.73 to 2.94 Å", "F3": "1 As at 1.75 Å and 1 Ba at 2.82 Å", "F5": "1 As at 1.73 Å"}, "lowest_mixture_of_other_formulas": [{"formula": "XeF2", "space_group": "I4/mmm", "share_of_atoms": 0.5, "formation_energy_eV_per_atom": -0.602, "structure_is_from": "the Materials Project"}, {"formula": "Ba(AsF6)2", "space_group": "C2", "share_of_atoms": 0.5, "formation_energy_eV_per_atom": -2.735, "structure_is_by_analogy": true}], "energy_above_that_mixture_meV_per_atom": -21}, "structure": {"cell": {"a": 11.845, "b": 13.784, "c": 13.551}, "sites": [["Ba", "4a", 0, 0, 0], ["As", "8d", 0.25, 0, 0.25], ["Xe", "4b", 0, 0, 0.5], ["Xe", "8c", 0, 0.25, 0.25], ["Xe", "8e", 0.25, 0.25, 0], ["F", "8h", 0, 0.3543, 0], ["F", "16m", 0, 0.1772, 0.1209], ["F", "16n", 0.1295, 0, 0.1749], ["F", "16o", 0.189, 0.1139, 0], ["F", "32p", 0.1889, 0.0892, 0.3228]], "relaxed_in": "r²SCAN", "before_relaxation": {"source": "a measured one from the Crystallography Open Database", "space_group": "Fmmm", "cell": {"a": 11.66, "b": 13.658, "c": 13.78}, "sites": [["Ba", "4a", 0, 0, 0], ["As", "8d", 0.25, 0, 0.25], ["Xe", "4b", 0, 0, 0.5], ["Xe", "8c", 0, 0.25, 0.25], ["Xe", "8e", 0.25, 0.25, 0], ["F", "8h", 0, 0.354, 0], ["F", "16m", 0, 0.178, 0.124], ["F", "16n", 0.1305, 0, 0.1764], ["F", "16o", 0.1905, 0.1123, 0], ["F", "32p", 0.1885, 0.0853, 0.3215]]}}, "measured": ["Measured at 200 K: a = 11.660 Å, b = 13.658 Å and c = 13.780 Å (Gerken et al., Inorganic chemistry, 2007; COD 4339052). The relaxed volume is 0.8% larger. In the measured cell, the relaxed fractional coordinates put every atom within 0.06 Å of its measured place."], "notes_on_the_results": {"notes": ["A label such as Xe1 counts that element's sites, in the structure's order.", "Through its 12 F, Ba shares corners with 4 As. Through its 6 F, As shares corners with 2 Ba. That count leaves out Xe.", "The formation energy is relative to bcc Ba, black As (not its usual form), Xe atoms and F₂ molecules.", "No moments survive from a start with parallel spins.", "The band gap is indirect, from Γ to the zone-boundary point k = (0, 1, 0). The least direct gap lies at the zone-boundary point k = (0, 0, 1). Here k is in the reciprocal axes of the conventional cell."]}, "run_times": {"relaxation_and_ground_state": ["Our DFT code, r²SCAN single point, 2 runs (30 atoms, 16 k-points): 16 s and 35 s (spin-polarised) on 4 vCPUs (AMD EPYC).", "Our DFT code, r²SCAN relaxation, 2 runs (30 atoms): 15 s (75 k-points, 2 steps) and 18 s (16 k-points, 7 steps) on 16 vCPUs (AMD EPYC).", "Our DFT code, r²SCAN single point with band energies, 3 runs (30 atoms, 16 k-points): from 15 s (bands at 17 k-points) to 22 s (bands at 49 k-points) on 16 vCPUs (AMD EPYC), summing to 53 s.", "Our DFT code, r²SCAN+SOC single point with band energies (30 atoms, 16 k-points, bands at 10 k-points): 24 s on 16 vCPUs (AMD EPYC).", "Together these used 33 vCPU-minutes."]}}